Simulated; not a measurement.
{"formula": "Mn3Rh3Pt2", "space_group": "Cmmm", "property": "altermagnetism and spin splitting", "method": {"name": "r²SCAN", "program": "dft", "known_error": "Its classing of a given order agreed with a second analysis for all 137 antiferromagnets in our tests, so it is as sure as the calculated order and structure."}, "notes": ["The values leave out spin–orbit coupling.", "The remaining notes are on the crystal's structure and ground state.", "A non-collinear magnetic order, of which none was calculated, may be lower.", "r²SCAN can give a metal moments that are too large, or that the real one lacks, and can choose the wrong order.", "r²SCAN's large moments on Mn made several metals' volumes over 5% too large in our tests."], "values": {"is_altermagnet": false, "largest_spin_moment_within_a_sphere_μB": 3.88}, "structure": {"cell": {"a": 7.474, "b": 7.811, "c": 3.89}, "sites": [["Mn", "2a", 0, 0, 0], ["Mn", "4j", 0, 0.2584, 0.5], ["Rh", "2b", 0.5, 0, 0], ["Rh", "4h", 0.2432, 0, 0.5], ["Pt", "4e", 0.25, 0.25, 0]], "relaxed_in": "r²SCAN", "starting_structure": "a calculated one from the Open Quantum Materials Database"}, "ground_state": {"method": "r²SCAN", "program": "dft", "energy_above_hull_meV_per_atom": 49, "magnetic_order": "antiferromagnetic"}, "notes_on_the_results": {"notes": ["In the calculated order, spins are opposed in all of the Mn1–Mn2 pairs at 2.80 Å and in half of the Mn2–Mn2 pairs at 3.74 Å. An element's sites are numbered as they come in the structure. The real crystal's pattern can be another.", "It isn't an altermagnet, since a translation takes one spin's atoms to the other's, which makes the two spins' bands the same at every k-point. None of the orders that were searched is one."]}}